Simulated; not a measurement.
{"formula": "Cs2SnF6", "space_group": "P-3m1", "property": "elastic stiffness", "method": {"name": "r²SCAN, from the stresses under strains of about 1% with the atoms relaxed, at 0 K", "program": "dft", "known_error": "In our tests of r²SCAN on semiconductors and insulators without moments, the bulk modulus was typically 6% from the measured one (167 crystals), and the shear modulus 4%, mostly too high (57)."}, "notes": ["The constants are the independent ones, in Voigt's notation, with x along a and y in the plane of a and b.", "The first three moduli are a polycrystal's, as Hill's means of Reuss's and Voigt's bounds, and they give the sound speeds and the Debye temperature. The hydrostatic bulk modulus is a single crystal's, in the limit of zero pressure. The minimum conductivity is Cahill's estimate of what vibrations alone would carry in the same solid fully disordered, at high temperature, and isn't the crystal's.", "An elastically stable crystal can still have unstable vibrations.", "The values leave out spin–orbit coupling.", "The remaining notes are on the crystal's structure and ground state.", "The gap of a halide in r²SCAN is typically 25 to 35% too narrow, by our tests."], "caution": "The crystal's structure or ground state is in some doubt; see the notes after the results.", "structure": {"cell": {"a": 6.328, "c": 4.998}, "sites": [["Cs", "2d", "1/3", "2/3", 0.3019], ["Sn", "1a", 0, 0, 0], ["F", "6i", 0.1504, 0.8496, 0.7809]], "relaxed_in": "r²SCAN", "starting_structure": "a calculated one from the Materials Project"}, "values": {"bulk_modulus_GPa": 25.0, "shear_modulus_GPa": 12.2, "young_modulus_GPa": 31.5, "poisson_ratio": 0.29, "elastically_stable": true, "elastic_constants_GPa": {"C11": 45.6, "C12": 19.9, "C13": 16.5, "C33": 32.4, "C44": 13.3, "C14": -3.3}, "density_g_per_cm3": 4.78, "hydrostatic_bulk_modulus_GPa": 24.6, "bulk_modulus_bounds_GPa": [24.6, 25.5], "shear_modulus_bounds_GPa": [11.8, 12.6], "universal_anisotropy_index": 0.38, "bulk_over_shear_modulus": 2.05, "young_moduli_along_x_y_z_GPa": [32.2, 32.2, 24.1], "linear_compressibilities_along_x_y_z_per_TPa": [10.1, 10.1, 20.6], "longitudinal_sound_speed_km_per_s": 2.94, "transverse_sound_speed_km_per_s": 1.6, "mean_sound_speed_km_per_s": 1.78, "debye_temperature_K": 198, "minimum_lattice_thermal_conductivity_W_per_m_K": 0.48}, "ground_state": {"method": "r²SCAN", "program": "dft", "energy_above_hull_meV_per_atom": 0, "magnetic_order": "none"}, "notes_on_the_results": {"notes": ["The remaining notes are on the crystal's structure and ground state.", "Learned potentials relaxed some other structures of this formula and put them higher, and DFT didn't calculate them, so one may still be lower."]}, "run_times": {"this_property": ["r²SCAN relaxation in a fixed cell for the elastic constants, 4 runs (9 atoms, 150 k-points, 4 steps): 6 to 10 s each on 16 vCPUs (AMD EPYC), summing to 29 s.", "r²SCAN relaxation in a fixed cell for the elastic constants (9 atoms, 150 k-points, 2 steps): 5 s on 4 vCPUs (AMD EPYC 9R45).", "Together these used 8.1 vCPU-minutes."]}}